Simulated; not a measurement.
{"formula": "Cu2C5NH4SCl", "space_group": "Pc", "property": "surface energy and band edges", "of": {"face": "(1 0 -1)", "terminations": ["H (out of NH), with H (out of CHCl) at 0.43 Å, half a plane of C at 0.73 Å, C (out of CuC) at 0.97 Å, S at 1.21 Å, C (out of CH) at 1.44 Å, NH at 1.86 Å, Cu at 2.07 Å, CHCl at 2.32 Å and 2 C at 2.56 Å beneath it as cut", "H (out of CH), with H at 0.30 Å, Cu (out of CuC) at 0.38 Å, half a plane of C at 0.71 Å, CCl (out of CHCl) at 0.91 Å, Cu at 1.16 Å, N (out of NH) at 1.38 Å and CH at 1.83 Å beneath it as cut"]}, "method": {"name": "r²SCAN on a slab", "program": "dft"}, "notes": ["The cut isn't flat, but goes round some atoms.", "The cut breaks 2.2 Cu–Cl (2.36 to 2.68 Å) and 2.2 Cu–S (2.19 Å) bonds per nm², for the two new faces together.", "The slab's two sides differ, so its energy and stress are their means, and any pair of numbers is in the order of the terminations.", "The slab is bare and stoichiometric. A learned potential (PET-OMat) chose its cut.", "The remaining notes are on the crystal's structure and ground state.", "r²SCAN binds monovalent Cu in halides too weakly against divalent Cu and the metal, by 0.3 to 0.5 eV for each Cu atom in our tests against measurement. So it makes the real CuCl, CuBr and CuI unstable, and halides with less Cu too stable.", "r²SCAN puts Cu's and Ag's filled d levels too high, so such a compound's gap is typically 0.6 to 1.1 eV too narrow, and can close."], "caution": "Some of these results are doubtful; see the notes after them.", "values": {"mean_surface_energy_J_per_m2": null, "ionisation_energy_eV": null, "electron_affinity_eV": null}, "structure": {"cell": {"a": 3.882, "b": 7.864, "c": 11.383, "beta": 93.38}, "sites": [["N", "2a", 0, 0.2399, 0], ["H", "2a", 0.1807, 0.3729, 0.3918], ["H", "2a", 0.217, 0.3178, 0.8479], ["H", "2a", 0.7166, 0.4919, 0.2127], ["H", "2a", 0.7776, 0.1915, 0.1576], ["Cu", "2a", 0.0265, 0.0065, 0.468], ["Cu", "2a", 0.4407, 0.1248, 0.6734], ["C", "2a", 0.0864, 0.466, 0.4523], ["C", "2a", 0.1075, 0.3621, 0.9281], ["C", "2a", 0.83, 0.4592, 0.131], ["C", "2a", 0.8628, 0.2908, 0.1001], ["C", "2a", 0.9465, 0.4146, 0.5568], ["S", "2a", 0.9274, 0.199, 0.6001], ["Cl", "2a", 0.4499, 0.0492, 0.3305]], "relaxed_in": "r²SCAN", "starting_structure": "a measured one from the Crystallography Open Database", "slab": {"atoms": 140, "thickness_A": 18.7, "surface_cell": {"a": 7.86, "b": 11.81, "gamma": 90.0}}}, "ground_state": {"method": "r²SCAN", "program": "dft", "energy_above_hull_meV_per_atom": 238, "magnetic_order": "none"}, "notes_on_the_results": {"notes": ["As cut, the slab seems to have an electric field inside, from a polar cut or from charge that passes between its sides, and it wasn't relaxed. Another termination of this face needn't have one. Such a field tilts a slab's levels, and makes its energy depend on its thickness. So its figures are unreliable, and none is given as a value."], "on_the_method": {"known_error": "None applies, since it gives no value."}}, "run_times": {"this_property": ["The learned potential PET-OMat, first guess at the structure, which DFT may not use (28 atoms): 10 s on 4 vCPUs (Intel Xeon).", "The learned potential PET-OMat, screening and relaxations of candidate slabs, 6 runs (at most 128 atoms): from 2.2 min (1 face) to 16 min (14 faces) on 16 vCPUs (AMD EPYC), summing to 34 min.", "r²SCAN single point, 20 runs: from 21 s (56 atoms, 3×3×3 k-mesh) to 11 min (140 atoms, 35 k-points, cell with vacuum) on 16 vCPUs, summing to 54 min.", "r²SCAN single point, 5 runs (28 atoms): from 23 s (42 k-points) to 38 s (48 k-points) on 4 vCPUs (Intel Xeon), summing to 2.4 min.", "r²SCAN relaxation in a fixed cell, 2 runs (10 k-points, cell with vacuum): 48 s (84 atoms, 14 steps) and 66 s (56 atoms, 10 steps) on 16 vCPUs.", "r²SCAN single point with band energies (84 atoms, 12 k-points, bands at 26 k-points, cell with vacuum): 62 s on 16 vCPUs (Intel Xeon).", "r²SCAN single point with band energies, 2 runs (28 atoms, bands at 1 k-point): 18 s (24 k-points) and 19 s (30 k-points) on 4 vCPUs (Intel Xeon).", "HSE06 single point with band energies (28 atoms, 24 k-points, bands at 4 k-points): 65 s on 16 vCPUs (Intel Xeon).", "HSE06 single point (56 atoms, 8 k-points, cell with vacuum): 3.0 min on 16 vCPUs (Intel Xeon).", "Together these used 26 vCPU-hours.", "These runs were for 9 cuts of its faces together."]}}